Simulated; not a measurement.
{"fragment": "Si", "formula": "Si", "face": "Al₃Sc(111)", "about": "Part of a survey of atoms and small clusters of C, B, Si and P, some with N or O, which a precursor or co-reactant might leave in the thermal atomic layer deposition of Al3Sc on itself. The slab was cut from the crystal at rev-vdW-DF2's lattice (a = 4.094 Å), and is 7.3 Å thick, with its lowest 50% of atoms held and Al and Sc outermost. In rev-vdW-DF2 it had the lowest surface energy of 9 endings of 5 low-index faces that aren't polar, each in its smallest cell, at chemical potentials midway between those of the film's equilibria with its two neighbouring solids. In rev-vdW-DF2's tests of this slab with Cl, CO and an adatom, a finer k-mesh than the energies' moved an energy of adsorption by up to 0.03 eV (2.3%), a wider cell (where the site was the same) by 0.04 eV (2.8%), and more held layers by 0.11 eV (7.6%), where the percentages are of those energies' mean size.", "method": "Plane-wave PAW DFT. rev-vdW-DF2 made the structures and vibrations, from starts that learned potentials proposed, and r²SCAN+rVV10, optB88-vdW and RPBE are single points on those structures. optB88-vdW is close kin to rev-vdW-DF2, so their agreement shows little, and RPBE has no dispersion, so it binds large fragments too weakly. A star marks what is adsorbed. Each fragment is alone in its cell on a clean face, where a film that grows is crowded and rough. Energies are electronic, with no zero-point energy unless they say so. The slab is Al48Sc16, with its lowest 32 atoms held, in a cell of 1.16 nm² by 22.5 Å, with a dipole correction. Its k-mesh is 2×2 shifted for structures and 3×3 shifted for energies, which are extrapolated from a Gaussian smearing of 0.2 eV. Each energy had a search for lower electronic states. rev-vdW-DF2's also tested for a magnet, and the other methods have spin only where it found one. Free molecules and solids were relaxed in rev-vdW-DF2 too, in cells and meshes of their own, and each method has one cutoff for them and the slab. Atoms count as bonded within 1.22 times the sum of their covalent radii plus 0.1 Å, and hollows of different stacking aren't told apart. Wavenumbers are with the slab held still, so by the reduced mass the stretch of a bond to one of its atoms is too low, by up to about half where that atom is much the lighter.", "search": "The learned potential PET-MAD relaxed 32 starts, which were made by docking it at random sites. Another learned potential relaxed 48 more starts. DFT relaxed 2 of the proposed structures.", "known_errors": ["Against 9 binding energies of H, O and small molecules on Ru, Rh and Ir, derived from measurements, the mean absolute error was 0.33 eV (29% of the mean size) in rev-vdW-DF2, 0.49 (43%) in r²SCAN+rVV10, 0.33 (29%) in optB88-vdW and 0.29 (25%) in RPBE. In rev-vdW-DF2, all of them were too strong. RPBE's error is mostly that of NH₃ and two alkanes, which it binds too weakly or not at all. In rev-vdW-DF2, 7 differences between them of over 0.2 eV (0.61 on average) were 25% off, and 100% had the right sign. So rev-vdW-DF2 missed our pass mark (0.2 eV and 25%, with differences under 50% off and 85% right in sign). Trends between faces are barely tested. No measured case had a halogen, a precursor or a large ligand, or was on Mo or a compound.", "No measured case had B, Si, P, a bare cluster or a C–C scission, and the error in an energy of formation grows with each atom.", "A random 75 early fragments were searched again, about three times as hard and from another seed. In rev-vdW-DF2 that found a state over 0.1 eV lower (3% of a mean formation energy) in 6 of them, by at most 0.8 eV. The larger ones among them had had about 50 to 65 starts on PET-MAD, where later ones have 112."], "formation_energy_eV": {"reaction": "SiH4(g) → Si* + 2 H2(g)", "rev-vdW-DF2": -0.38, "r²SCAN+rVV10": -0.48, "optB88-vdW": -0.32, "RPBE": -0.19, "range": "0.29 eV, 85% of their mean size (0.16 eV without RPBE)", "signs": "agree"}, "in_rev-vdW-DF2": {"bonded": "Si to 3 Al", "bonds_to_the_slab_Å": {"Si1–Al(s)": [2.45, 2.45, 2.46]}, "bader_charge_e": -1.56, "work_function_eV": {"clean": 4.43, "with_it": 4.44}, "largest_move_of_a_slab_atom_Å": 0.38, "wavenumbers_cm-1": "224 233 237", "poses_and_their_eV_above_it_on_the_structures_mesh": [["Si to 3 Al", 0.0], ["Si to 3 Al", 0.31]], "structure_Å": "Si1 0.00 0.00 1.20; Al(s) -0.02 -2.04 -0.16; Al(s) -1.78 1.03 -0.15; Al(s) 1.76 1.04 -0.16"}, "run_times": ["a search for a fragment's poses with the learned potential PET-MAD (65 atoms): 46 s on 16 vCPUs (AMD EPYC).", "relaxations with a learned potential, and not DFT (65 atoms): 3 s on one shared H100.", "rev-vdW-DF2 relaxation of a slab, 3 runs (64 to 65 atoms): 17 to 27 s each on 16 vCPUs (AMD EPYC).", "rev-vdW-DF2 single point on a slab, with a search for lower electronic states, 3 runs (64 to 65 atoms): 12 to 119 s each on 16 vCPUs (AMD EPYC).", "r²SCAN+rVV10 single point on a slab, with a search for lower electronic states, 2 runs (64 to 65 atoms): 54 to 69 s each on 16 vCPUs (AMD EPYC).", "optB88-vdW single point on a slab, with a search for lower electronic states, 2 runs (64 to 65 atoms): 29 to 70 s each on 16 vCPUs (AMD EPYC, Intel Xeon).", "RPBE single point on a slab, with a search for lower electronic states, 2 runs (64 to 65 atoms): 21 to 25 s each on 16 vCPUs (AMD EPYC).", "rev-vdW-DF2 force constants of an adsorbate by finite differences in the DFT code (65 atoms): 98 s on 16 vCPUs (Intel Xeon)."]}